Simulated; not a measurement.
{"formula": "C13H16Br2Zr", "space_group": "P-1", "property": "spin–orbit splittings at the band edges", "method": {"name": "r²SCAN with spin–orbit coupling", "program": "dft", "known_error": "In our tests on 11 semiconductors with no atom heavier than tellurium, r²SCAN's split-off energies were typically 5% under the measured ones (in Carrier and Wei, arXiv:cond-mat/0403409), while its gaps are usually too narrow, and its spin splittings have had only one test against measurement (Sakano et al., arXiv:1205.3005)."}, "notes": ["The bands, and so the gap, were made self-consistent with spin–orbit coupling, with no atom moved.", "The crystal has an inversion, which with time reversal keeps every level twofold, so no band's spins are split.", "Coordinates of k are in the reciprocal axes of the conventional cell.", "The remaining notes are on the crystal's structure and ground state.", "In a crystal of molecules, the gap in r²SCAN+rVV10 was typically 35 to 45% narrower than by G₀W₀ in our tests."], "structure": {"cell": {"a": 6.787, "b": 9.368, "c": 11.501, "alpha": 91.32, "beta": 104.32, "gamma": 103.94}, "sites": [["Zr", "2i", 0.1466, 0.1974, 0.2472], ["C", "2i", 0.0766, 0.9521, 0.3353], ["C", "2i", 0.1334, 0.9267, 0.2277], ["C", "2i", 0.1478, 0.3831, 0.0862], ["C", "2i", 0.1723, 0.4834, 0.1809], ["C", "2i", 0.2542, 0.0445, 0.4176], ["C", "2i", 0.3028, 0.303, 0.0859], ["C", "2i", 0.3441, 0.0057, 0.2424], ["C", "2i", 0.3831, 0.6297, 0.379], ["C", "2i", 0.3892, 0.5512, 0.2629], ["C", "2i", 0.4193, 0.0794, 0.3605], ["C", "2i", 0.4747, 0.3265, 0.1892], ["C", "2i", 0.4809, 0.3382, 0.8038], ["C", "2i", 0.485, 0.421, 0.2863], ["H", "2i", 0, 0.3523, 0.0175], ["H", "2i", 0.0322, 0.8622, 0.1467], ["H", "2i", 0.0764, 0.0899, 0.6491], ["H", "2i", 0.0419, 0.5285, 0.188], ["H", "2i", 0.2617, 0.0845, 0.5076], ["H", "2i", 0.2828, 0.558, 0.426], ["H", "2i", 0.2896, 0.2268, 0.0106], ["H", "2i", 0.3201, 0.2968, 0.7471], ["H", "2i", 0.3234, 0.7275, 0.3599], ["H", "2i", 0.3965, 0.575, 0.6299], ["H", "2i", 0.4327, 0.0091, 0.176], ["H", "2i", 0.4157, 0.7421, 0.8028], ["H", "2i", 0.4243, 0.8515, 0.6004], ["H", "2i", 0.4507, 0.7556, 0.1752], ["H", "2i", 0.4579, 0.3352, 0.5614], ["H", "2i", 0.4743, 0.3912, 0.8877], ["Br", "2i", 0.0074, 0.6988, 0.5916], ["Br", "2i", 0.2142, 0.9124, 0.9145]], "relaxed_in": "r²SCAN+rVV10", "starting_structure": "a measured one from the Crystallography Open Database"}, "values": {"r²SCAN_gap_without_the_coupling_eV": 2.15, "r²SCAN_gap_with_the_coupling_eV": 2.15, "valence_top_at": "zone-boundary point k = (0, 0, 0.5)", "conduction_bottom_at": "zone-boundary point k = (0.5, 0, 0)", "valence_spin_splitting_meV": 0, "valence_spin_splitting_coefficient_α_eV_Å": 0, "conduction_spin_splitting_meV": 0, "conduction_spin_splitting_coefficient_α_eV_Å": 0}, "ground_state": {"method": "r²SCAN+rVV10", "program": "dft", "energy_above_hull_meV_per_atom": 127, "magnetic_order": "none"}, "notes_on_the_results": {"notes": ["Without the coupling, neither edge is a threefold level that lies clear of the other bands, so no split-off energy is given."]}, "run_times": {"this_property": ["r²SCAN single point, 2 runs (64 atoms): 15 s (18 k-points) and 16 s (72 k-points) on 16 vCPUs.", "r²SCAN single point with band energies, 3 runs (64 atoms, 18 k-points): from 12 s (bands at 45 k-points) to 16 s (bands at 46 k-points) on 16 vCPUs (AMD EPYC), summing to 44 s.", "r²SCAN+SOC single point with band energies (64 atoms, 18 k-points, with a search for the band edges over many further k-points): 29 s on 16 vCPUs (AMD EPYC).", "Together these used 28 vCPU-minutes."]}}